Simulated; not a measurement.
{"formula": "CaAu4Ga4", "space_group": "P4_2/nmc", "property": "electric field gradients and quadrupole couplings", "method": {"name": "r²SCAN", "program": "dft", "known_error": "These runs use's own PAW data, which differ from the ground state's."}, "notes": ["The gradients are for atoms at rest. Vzz is the tensor's principal value of largest size. A coupling is the size of eQVzz/h, for the isotope's tabulated quadrupole moment Q (Stone, IAEA, INDC(NDS)-0833, 2021).", "Spin–orbit coupling is left out, which can move the gradients at and beside Au. In our tests it moved some heavy elements' by next to nothing, and Bi's in Bi₂Se₃ by over half."], "caution": "Some of these results are doubtful; see the notes after them.", "values": {"sites": {"Ca": {"Vzz_1e21_V_per_m2": -2.39, "asymmetry": 0.0, "isotope": "43Ca", "quadrupole_coupling_size_MHz": 2.35, "highest_NQR_line_MHz": 0.504}, "Au": {"Vzz_1e21_V_per_m2": -12.9, "asymmetry": 0.17, "Vzz_axis": "at 38° to its shortest bond (to Ga)", "isotope": "197Au", "quadrupole_coupling_size_MHz": 171, "highest_NQR_line_MHz": 86.0}, "Ga": {"Vzz_1e21_V_per_m2": 2.51, "asymmetry": 0.7, "isotope": "69Ga", "quadrupole_coupling_size_MHz": 10.4, "highest_NQR_line_MHz": 5.59}}}, "structure": {"origin_choice": 2, "cell": {"a": 6.377, "c": 8.689}, "sites": [["Ca", "2a", 0.75, 0.25, 0.75], ["Au", "8g", 0.25, 0.0288, 0.5577], ["Ga", "8g", 0.25, 0.0222, 0.8559]], "relaxed_in": "r²SCAN", "starting_structure": "a calculated one from the Alexandria database"}, "ground_state": {"method": "r²SCAN", "program": "dft", "energy_above_hull_meV_per_atom": 61, "magnetic_order": "none"}, "notes_on_the_results": {"notes": ["At Au, a coarser mesh of k-points changes the gradient by 5%.", "By Löwdin's projections in the DFT code, Au's d orbitals hold 9.60 electrons, and dxy + dx²−y² − (dxz + dyz)/2 − dz² is +0.08, with z along the axis of Vzz. These counts move charge from anions to cations, so they compare only between sites with like neighbours, and to about 0.03 electron. A positive imbalance makes Vzz more positive, but uneven p orbitals, which aren't counted, often outweigh it.", "The gradient at Au is less sure than the known error says. Those of linear gold(I) were 11 to 38% too small, and those of square-planar gold(III) up to 1.9 mm/s off, most of all where the measured one is near zero.", "At Ca and Ga, a coarser mesh of k-points may change the gradient by up to a quarter, or by 0.04 × 10²¹ V/m² where it is small."]}, "run_times": {"this_property": ["r²SCAN single point with electric field gradients (18 atoms, 490 k-points): 37 s on 4 vCPUs (Intel Xeon).", "r²SCAN single point with electric field gradients on a coarser k-mesh as a check (18 atoms, 256 k-points): 56 s on 4 vCPUs (Intel Xeon).", "r²SCAN single point (18 atoms, 256 k-points): 25 s on 16 vCPUs (Intel Xeon).", "Together these used 13 vCPU-minutes."]}}